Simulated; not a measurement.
{"formula": "La4CAs", "space_group": "C2/c", "property": "plasma frequency and Fermi velocity", "method": {"name": "r²SCAN", "program": "The DFT code and BoltzTraP2 26.3.1", "known_error": "In our tests on 28 metals, its plasma frequencies missed the measured ones by 13% in the median and were mostly too high, most of all in the magnets Fe and FeSn, at 1.7 and 2.6 times the measured."}, "notes": ["BoltzTraP2 interpolated the bands from 1294 irreducible k-points. The sums over the Fermi surface are at 300 K, without spin–orbit coupling. The plasma frequency is Drude's, unscreened. All electrons are taken to have one mean free path λ, which isn't calculated. Correlations that make electrons heavier are left out.", "These are the figures of the magnetic order that is given, and can change much with that order."], "caution": "The crystal's structure or ground state is in some doubt; see the notes after the results.", "structure": {"cell": {"a": 8.527, "b": 14.848, "c": 6.655, "beta": 123.52}, "sites": [["La", "8f", 0.1342, 0.2004, 0.141], ["La", "8f", 0.2317, 0.0465, 0.7102], ["C", "4e", 0, 0.0709, 0.25], ["As", "4e", 0, 0.6159, 0.25]], "relaxed_in": "r²SCAN", "starting_structure": "a calculated one from the Alexandria database"}, "values": {"plasma_frequency_eV": 1.81, "rms_fermi_velocity_1e5_m_per_s": 2.2, "resistivity_times_mean_free_path_1e-16_ohm_m2": 35.3, "lowest_plasma_frequency_eV": 1.43, "highest_plasma_frequency_eV": 2.06, "resistivity_times_mean_free_path_along_best_axis_1e-16_ohm_m2": 28.2, "resistivity_times_mean_free_path_along_worst_axis_1e-16_ohm_m2": 51.7, "spin_polarisation_of_current_percent": 17}, "ground_state": {"method": "r²SCAN", "program": "dft", "energy_above_hull_meV_per_atom": 89, "magnetic_order": "ferromagnetic", "kind_of_order_is_decided_in_this_method": false}, "notes_on_the_results": {"notes": ["The plasma frequency is 2.06 eV at 2° from [10−1], 1.89 at 19° from [101] and 1.43 along b, with a root mean square of 1.81.", "The resistivity times λ is 28.2 × 10⁻¹⁶ Ω m² at 17° from a, 33.1 at 17° from the normal to the ab plane and 51.7 along b, with a harmonic mean of 35.3.", "The mean plasma frequency is 1.39 eV for the majority spin and 1.17 eV for the minority spin, which add in squares. In these sums the two spins have 0.40 and 0.36 states per eV and atom, with root-mean-square velocities of 2.32 and 2.06 × 10⁵ m/s. With one relaxation time, the current's spin polarisation is 17%, in favour of the majority spin.", "The remaining notes are on the crystal's structure and ground state.", "The magnetic order is undecided, since a rougher run with opposed spins, which are slight within the atomic spheres, ended near or below parallel spins and wasn't followed up. DFT often gives a metal weak moments that the real one lacks, so this one's may not be real."]}, "run_times": {"this_property": ["r²SCAN single point with band energies, 8 runs (12 atoms, 288 k-points, spin-polarised): from 46 s (bands at 72 k-points) to 4.0 min (bands at 647 k-points) on 16 vCPUs, summing to 19 min.", "BoltzTraP2, band interpolation and Boltzmann transport, 4 runs (12 atoms, 15 bands): from 3 s (72 irreducible k-points) to 10 s (1,294 irreducible k-points) on 4 vCPUs (AMD EPYC), summing to 20 s.", "Together these used 5.2 vCPU-hours."]}}